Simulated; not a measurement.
{"material": "amorphous BLaO₃ on 4H-SiC", "family": "amorphous insulators on GaN and silicon carbide", "design": {"channel": "4H-SiC", "host": "La", "guest": "B", "share": 0.5, "nitrogen": 0}, "what": "one periodic stack of amorphous BLaO₃ and 4H-SiC(0001), with two interfaces", "formula": "La20B20C120H24O72Si120", "method": "Quenched from the melt with the learned potential PET-MAD, and partly relaxed in r²SCAN with the channel's inner planes held. The barriers use this stack's line-up, HSE06 edges for the channel, and dielectric-dependent PBE0 edges for the vibrating glass. The channel is two mirrored halves, whose backs are capped with hydrogen and face each other across a gap.", "check_against_measurements": {"summary": "Barriers for holes were compared with 18 photoemission values from three groups, mostly of simple oxides on GaN. A change of insulator within one group's values was 0.63 eV off, against 1.03 eV for predicting no change, but among the metal oxides alone it was hardly better than predicting no change. Barriers for electrons failed the same check (1.6 eV off, no better than no change), and oxynitrides, the interface's own dipole and the other properties are unchecked.", "properties": {"barrier for holes": {"bar": "missed, with an error in a change of 0.63 eV, where 0.5 was allowed and predicting no change gives 1.03", "least_change_taken_as_resolved": "0.65 eV"}}, "failed": {"barrier for electrons": "an error in a change of 1.63 eV, against a bar of 0.50 and 1.60 for predicting no change"}}, "known_limit": "Against 12 measured cases on GaN and SiC, ten of this method's conduction edges were within about 0.8 eV, as often high as low. MgO's was about 3 eV too low, and that of an oxide of Al and Ti 1.5 eV too high. So a change in the barrier for electrons between insulators was no better than predicting none.", "caveats": ["By our own rule, a cell is partly crystallised if its cations' strongest Bragg peak is over half a perfect crystal's. Glassy ones have 0.15 to 0.4 of it, and some lie between.", "The hybrid's gaps of these glasses can miss those of real films by about 2 eV either way. Silica's is 9.9 eV against a measured 8.9 (Afanas'ev and Stesmans, 2000), and MgO's barriers on GaN are 2.3 eV for holes and 0.1 for electrons, against a measured 1.2 and 2.8 (Supardan and colleagues, 2019)."], "quench_ps": 13.8, "partly_crystallised": false, "strongest_bragg_peak_of_the_cations": 0.18, "barriers_ev": {"electrons": 1.16, "holes": 2.473}, "r2scan_gap_at_one_k_point_ev": 2.699, "largest_force_left_ev_angstrom": 0.079, "structure_from_learned_potential": {"lattice_angstrom": [[9.228, 5.328, 0.0], [-9.228, 5.328, 0.0], [0.0, 0.0, 44.993]], "sites_fractional": [["Si", 0.9989, 0.5048, 0.6102], ["Si", 0.16, 0.834, 0.6067], ["Si", 0.995, 0.9945, 0.6063], ["Si", 0.1623, 0.3325, 0.612], ["Si", 0.329, 0.6659, 0.6117], ["Si", 0.3314, 0.1666, 0.6109], ["Si", 0.4986, 0.4995, 0.6107], ["Si", 0.6613, 0.8321, 0.6087], ["Si", 0.5, 0.9972, 0.6075], ["Si", 0.6665, 0.3302, 0.6111], ["Si", 0.8333, 0.6697, 0.6088], ["Si", 0.8235, 0.1567, 0.6068], ["C", 0.1655, 0.6678, 0.5955], ["C", 0.3324, 0.0, 0.596], ["C", 0.1638, 0.1664, 0.5963], ["C", 0.3292, 0.4986, 0.5969], ["C", 0.495, 0.8288, 0.5948], ["C", 0.4993, 0.3322, 0.5966], ["C", 0.6647, 0.6668, 0.596], ["C", 0.8294, 0.9952, 0.5937], ["C", 0.6631, 0.1652, 0.5939], ["C", 0.8306, 0.5002, 0.5962], ["C", 0.9963, 0.8316, 0.5923], ["C", 0.9946, 0.3314, 0.5972], ["Si", 0.1667, 0.6666, 0.5533], ["Si", 0.3335, 0.0005, 0.5533], ["Si", 0.1669, 0.1676, 0.5536], ["Si", 0.3324, 0.4997, 0.5542], ["Si", 0.4986, 0.8317, 0.553], ["Si", 0.4999, 0.3331, 0.5541], ["Si", 0.6662, 0.6667, 0.5535], ["Si", 0.8324, 0.9988, 0.5522], ["Si", 0.666, 0.1669, 0.5526], ["Si", 0.8326, 0.4998, 0.5537], ["Si", 0.9991, 0.8326, 0.5517], ["Si", 0.9994, 0.3333, 0.5539], ["C", 0.1667, 0.5, 0.5392], ["C", 0.3333, 0.8333, 0.5392], ["C", 0.1667, 1.0, 0.5392], ["C", 0.3333, 0.3333, 0.5392], ["C", 0.5, 0.6667, 0.5392], ["C", 0.5, 0.1667, 0.5392], ["C", 0.6667, 0.5, 0.5392], ["C", 0.8333, 0.8333, 0.5392], ["C", 0.6667, 1.0, 0.5392], ["C", 0.8333, 0.3333, 0.5392], ["C", 0.0, 0.6667, 0.5392], ["C", 0.0, 0.1667, 0.5392], ["Si", 0.1667, 0.5, 0.4972], ["Si", 0.3333, 0.8333, 0.4972], ["Si", 0.1667, 1.0, 0.4972], ["Si", 0.3333, 0.3333, 0.4972], ["Si", 0.5, 0.6667, 0.4972], ["Si", 0.5, 0.1667, 0.4972], ["Si", 0.6667, 0.5, 0.4972], ["Si", 0.8333, 0.8333, 0.4972], ["Si", 0.6667, 1.0, 0.4972], ["Si", 0.8333, 0.3333, 0.4972], ["Si", 0.0, 0.6667, 0.4972], ["Si", 0.0, 0.1667, 0.4972], ["C", 0.1667, 0.6667, 0.4831], ["C", 0.3333, 0.0, 0.4831], ["C", 0.1667, 0.1667, 0.4831], ["C", 0.3333, 0.5, 0.4831], ["C", 0.5, 0.8333, 0.4831], ["C", 0.5, 0.3333, 0.4831], ["C", 0.6667, 0.6667, 0.4831], ["C", 0.8333, 0.0, 0.4831], ["C", 0.6667, 0.1667, 0.4831], ["C", 0.8333, 0.5, 0.4831], ["C", 0.0, 0.8333, 0.4831], ["C", 0.0, 0.3333, 0.4831], ["Si", 0.1667, 0.6667, 0.4412], ["Si", 0.3333, 0.0, 0.4412], ["Si", 0.1667, 0.1667, 0.4412], ["Si", 0.3333, 0.5, 0.4412], ["Si", 0.5, 0.8333, 0.4412], ["Si", 0.5, 0.3333, 0.4412], ["Si", 0.6667, 0.6667, 0.4412], ["Si", 0.8333, 0.0, 0.4412], ["Si", 0.6667, 0.1667, 0.4412], ["Si", 0.8333, 0.5, 0.4412], ["Si", 0.0, 0.8333, 0.4412], ["Si", 0.0, 0.3333, 0.4412], ["C", 1.0, 0.5, 0.4273], ["C", 0.1667, 0.8333, 0.4273], ["C", 0.0, 0.0, 0.4273], ["C", 0.1667, 0.3333, 0.4273], ["C", 0.3333, 0.6667, 0.4273], ["C", 0.3333, 0.1667, 0.4273], ["C", 0.5, 0.5, 0.4273], ["C", 0.6667, 0.8333, 0.4273], ["C", 0.5, 1.0, 0.4273], ["C", 0.6667, 0.3333, 0.4273], ["C", 0.8333, 0.6667, 0.4273], ["C", 0.8333, 0.1667, 0.4273], ["Si", 1.0, 0.5, 0.3852], ["Si", 0.1667, 0.8333, 0.3852], ["Si", 0.0, 0.0, 0.3852], ["Si", 0.1667, 0.3333, 0.3852], ["Si", 0.3333, 0.6667, 0.3852], ["Si", 0.3333, 0.1667, 0.3852], ["Si", 0.5, 0.5, 0.3852], ["Si", 0.6667, 0.8333, 0.3852], ["Si", 0.5, 1.0, 0.3852], ["Si", 0.6667, 0.3333, 0.3852], ["Si", 0.8333, 0.6667, 0.3852], ["Si", 0.8333, 0.1667, 0.3852], ["C", 0.1667, 0.6667, 0.3712], ["C", 0.3333, 0.0, 0.3712], ["C", 0.1667, 0.1667, 0.3712], ["C", 0.3333, 0.5, 0.3712], ["C", 0.5, 0.8333, 0.3712], ["C", 0.5, 0.3333, 0.3712], ["C", 0.6667, 0.6667, 0.3712], ["C", 0.8333, 0.0, 0.3712], ["C", 0.6667, 0.1667, 0.3712], ["C", 0.8333, 0.5, 0.3712], ["C", 0.0, 0.8333, 0.3712], ["C", 0.0, 0.3333, 0.3712], ["H", 0.1667, 0.6667, 0.3474], ["H", 0.3333, 0.0, 0.3474], ["H", 0.1667, 0.1667, 0.3474], ["H", 0.3333, 0.5, 0.3474], ["H", 0.5, 0.8333, 0.3474], ["H", 0.5, 0.3333, 0.3474], ["H", 0.6667, 0.6667, 0.3474], ["H", 0.8333, 0.0, 0.3474], ["H", 0.6667, 0.1667, 0.3474], ["H", 0.8333, 0.5, 0.3474], ["H", 0.0, 0.8333, 0.3474], ["H", 0.0, 0.3333, 0.3474], ["Si", 0.9927, 0.4967, 0.0027], ["Si", 0.169, 0.834, 0.0025], ["Si", 0.9958, 0.0007, 0.9999], ["Si", 0.1666, 0.3342, 0.9982], ["Si", 0.3287, 0.6684, 0.0003], ["Si", 0.3324, 0.1639, 0.9987], ["Si", 0.4996, 0.5019, 0.9976], ["Si", 0.6689, 0.8366, 0.0016], ["Si", 0.5009, 0.0015, 0.9985], ["Si", 0.6692, 0.3356, 0.0015], ["Si", 0.834, 0.6687, 0.9988], ["Si", 0.8325, 0.1611, 0.0001], ["C", 0.1625, 0.6637, 0.015], ["C", 0.3352, 0.0004, 0.0142], ["C", 0.1656, 0.1667, 0.0128], ["C", 0.3329, 0.5019, 0.0125], ["C", 0.4985, 0.8331, 0.0132], ["C", 0.4995, 0.3341, 0.0126], ["C", 0.6664, 0.6669, 0.013], ["C", 0.8332, 0.9999, 0.0158], ["C", 0.668, 0.1669, 0.0135], ["C", 0.8312, 0.503, 0.0153], ["C", 0.0008, 0.8355, 0.0132], ["C", 0.9983, 0.331, 0.0134], ["Si", 0.1661, 0.666, 0.0567], ["Si", 0.3341, 0.0007, 0.056], ["Si", 0.1664, 0.1667, 0.0553], ["Si", 0.3335, 0.5003, 0.0553], ["Si", 0.4996, 0.8333, 0.0557], ["Si", 0.4997, 0.3337, 0.0554], ["Si", 0.6664, 0.6662, 0.0555], ["Si", 0.8336, 0.0003, 0.0568], ["Si", 0.6668, 0.1663, 0.0558], ["Si", 0.8327, 0.5008, 0.0567], ["Si", 0.9999, 0.834, 0.0558], ["Si", 0.9998, 0.3323, 0.0559], ["C", 0.1667, 0.5, 0.0698], ["C", 0.3333, 0.8333, 0.0698], ["C", 0.1667, 1.0, 0.0698], ["C", 0.3333, 0.3333, 0.0698], ["C", 0.5, 0.6667, 0.0698], ["C", 0.5, 0.1667, 0.0698], ["C", 0.6667, 0.5, 0.0698], ["C", 0.8333, 0.8333, 0.0698], ["C", 0.6667, 1.0, 0.0698], ["C", 0.8333, 0.3333, 0.0698], ["C", 0.0, 0.6667, 0.0698], ["C", 0.0, 0.1667, 0.0698], ["Si", 0.1667, 0.5, 0.1119], ["Si", 0.3333, 0.8333, 0.1119], ["Si", 0.1667, 1.0, 0.1119], ["Si", 0.3333, 0.3333, 0.1119], ["Si", 0.5, 0.6667, 0.1119], ["Si", 0.5, 0.1667, 0.1119], ["Si", 0.6667, 0.5, 0.1119], ["Si", 0.8333, 0.8333, 0.1119], ["Si", 0.6667, 1.0, 0.1119], ["Si", 0.8333, 0.3333, 0.1119], ["Si", 0.0, 0.6667, 0.1119], ["Si", 0.0, 0.1667, 0.1119], ["C", 0.1667, 0.6667, 0.1259], ["C", 0.3333, 0.0, 0.1259], ["C", 0.1667, 0.1667, 0.1259], ["C", 0.3333, 0.5, 0.1259], ["C", 0.5, 0.8333, 0.1259], ["C", 0.5, 0.3333, 0.1259], ["C", 0.6667, 0.6667, 0.1259], ["C", 0.8333, 0.0, 0.1259], ["C", 0.6667, 0.1667, 0.1259], ["C", 0.8333, 0.5, 0.1259], ["C", 0.0, 0.8333, 0.1259], ["C", 0.0, 0.3333, 0.1259], ["Si", 0.1667, 0.6667, 0.1679], ["Si", 0.3333, 0.0, 0.1679], ["Si", 0.1667, 0.1667, 0.1679], ["Si", 0.3333, 0.5, 0.1679], ["Si", 0.5, 0.8333, 0.1679], ["Si", 0.5, 0.3333, 0.1679], ["Si", 0.6667, 0.6667, 0.1679], ["Si", 0.8333, 0.0, 0.1679], ["Si", 0.6667, 0.1667, 0.1679], ["Si", 0.8333, 0.5, 0.1679], ["Si", 0.0, 0.8333, 0.1679], ["Si", 0.0, 0.3333, 0.1679], ["C", 1.0, 0.5, 0.1818], ["C", 0.1667, 0.8333, 0.1818], ["C", 0.0, 0.0, 0.1818], ["C", 0.1667, 0.3333, 0.1818], ["C", 0.3333, 0.6667, 0.1818], ["C", 0.3333, 0.1667, 0.1818], ["C", 0.5, 0.5, 0.1818], ["C", 0.6667, 0.8333, 0.1818], ["C", 0.5, 1.0, 0.1818], ["C", 0.6667, 0.3333, 0.1818], ["C", 0.8333, 0.6667, 0.1818], ["C", 0.8333, 0.1667, 0.1818], ["Si", 1.0, 0.5, 0.2238], ["Si", 0.1667, 0.8333, 0.2238], ["Si", 0.0, 0.0, 0.2238], ["Si", 0.1667, 0.3333, 0.2238], ["Si", 0.3333, 0.6667, 0.2238], ["Si", 0.3333, 0.1667, 0.2238], ["Si", 0.5, 0.5, 0.2238], ["Si", 0.6667, 0.8333, 0.2238], ["Si", 0.5, 1.0, 0.2238], ["Si", 0.6667, 0.3333, 0.2238], ["Si", 0.8333, 0.6667, 0.2238], ["Si", 0.8333, 0.1667, 0.2238], ["C", 0.1667, 0.6667, 0.2379], ["C", 0.3333, 0.0, 0.2379], ["C", 0.1667, 0.1667, 0.2379], ["C", 0.3333, 0.5, 0.2379], ["C", 0.5, 0.8333, 0.2379], ["C", 0.5, 0.3333, 0.2379], ["C", 0.6667, 0.6667, 0.2379], ["C", 0.8333, 0.0, 0.2379], ["C", 0.6667, 0.1667, 0.2379], ["C", 0.8333, 0.5, 0.2379], ["C", 0.0, 0.8333, 0.2379], ["C", 0.0, 0.3333, 0.2379], ["H", 0.1667, 0.6667, 0.2616], ["H", 0.3333, 0.0, 0.2616], ["H", 0.1667, 0.1667, 0.2616], ["H", 0.3333, 0.5, 0.2616], ["H", 0.5, 0.8333, 0.2616], ["H", 0.5, 0.3333, 0.2616], ["H", 0.6667, 0.6667, 0.2616], ["H", 0.8333, 0.0, 0.2616], ["H", 0.6667, 0.1667, 0.2616], ["H", 0.8333, 0.5, 0.2616], ["H", 0.0, 0.8333, 0.2616], ["H", 0.0, 0.3333, 0.2616], ["O", 0.7914, 0.1154, 0.6428], ["O", 0.9361, 0.366, 0.7534], ["O", 0.7475, 0.8562, 0.8163], ["O", 0.3787, 0.704, 0.7244], ["O", 0.3087, 0.7848, 0.8575], ["O", 0.6986, 0.3475, 0.9647], ["La", 0.778, 0.8523, 0.6932], ["B", 0.4788, 0.2956, 0.87], ["O", 0.36, 0.9077, 0.7082], ["O", 0.3368, 0.5222, 0.9059], ["O", 0.0047, 0.848, 0.686], ["O", 0.8428, 0.6716, 0.9626], ["B", 0.8317, 0.041, 0.894], ["O", 0.8384, 0.3944, 0.9215], ["O", 0.966, 0.4836, 0.9659], ["O", 0.616, 0.6476, 0.7167], ["O", 0.5522, 0.628, 0.8315], ["B", 0.2229, 0.7361, 0.95], ["O", 0.5065, 0.7956, 0.8837], ["La", 0.484, 0.3813, 0.8094], ["La", 0.6109, 0.1466, 0.9219], ["O", 0.0985, 0.5606, 0.7982], ["O", 0.5072, 0.5113, 0.6463], ["B", 0.8288, 0.9968, 0.9535], ["La", 0.8116, 0.098, 0.8289], ["B", 0.1146, 0.01, 0.7939], ["O", 0.3046, 0.6811, 0.9632], ["La", 0.1376, 0.3357, 0.7698], ["O", 0.6539, 0.8545, 0.6455], ["O", 0.4003, 0.3613, 0.8626], ["B", 0.5588, 0.1513, 0.7869], ["O", 0.961, 0.9916, 0.9632], ["O", 0.9367, 0.6339, 0.875], ["O", 0.654, 0.9976, 0.6873], ["O", 0.5126, 0.2835, 0.8989], ["O", 0.3262, 0.16, 0.6471], ["O", 0.7948, 0.6837, 0.8411], ["O", 0.0577, 0.4986, 0.7104], ["O", 0.915, 0.1027, 0.7787], ["La", 0.1235, 0.1349, 0.6809], ["La", 0.6879, 0.474, 0.7339], ["B", 0.8241, 0.6658, 0.8701], ["O", 0.7111, 0.2853, 0.7105], ["O", 0.3651, 0.4775, 0.7852], ["La", 0.7536, 0.1251, 0.7399], ["O", 0.7676, 0.1135, 0.8845], ["B", 0.4061, 0.8414, 0.7271], ["O", 0.6769, 0.3149, 0.6469], ["O", 0.68, 0.1427, 0.793], ["O", 0.0009, 0.9368, 0.7722], ["O", 0.4974, 0.5087, 0.9612], ["B", 0.0626, 0.0911, 0.8873], ["La", 0.9991, 0.7976, 0.9253], ["O", 0.8604, 0.7041, 0.6449], ["La", 0.3279, 0.3006, 0.9259], ["B", 0.8984, 0.9776, 0.7664], ["O", 0.5081, 0.2253, 0.8471], ["B", 0.9752, 0.5386, 0.8614], ["O", 0.4315, 0.9747, 0.891], ["O", 0.7836, 0.8987, 0.7481], ["O", 0.491, 0.9239, 0.7527], ["O", 0.5058, 0.0047, 0.9628], ["O", 0.1679, 0.3397, 0.9623], ["La", 0.4005, 0.5414, 0.6855], ["O", 0.1289, 0.8397, 0.6428], ["B", 0.9831, 0.4873, 0.7363], ["O", 0.9838, 0.964, 0.6428], ["La", 0.8895, 0.3142, 0.6751], ["O", 0.1772, 0.8206, 0.9657], ["La", 0.1654, 0.7153, 0.6829], ["O", 0.3316, 0.158, 0.963], ["O", 0.6948, 0.8639, 0.9652], ["O", 0.1159, 0.9068, 0.8124], ["La", 0.295, 0.9943, 0.8495], ["O", 0.0723, 0.5075, 0.8724], ["B", 0.694, 0.7273, 0.8301], ["O", 0.9341, 0.1312, 0.7058], ["O", 0.4255, 0.0222, 0.794], ["O", 0.9218, 0.0183, 0.8739], ["O", 0.1661, 0.6979, 0.9229], ["O", 0.2866, 0.1295, 0.7163], ["La", 0.4885, 0.1459, 0.6827], ["O", 0.7691, 0.6923, 0.8946], ["B", 0.8324, 0.4164, 0.9504], ["La", 0.5478, 0.7028, 0.7693], ["O", 0.153, 0.3282, 0.6487], ["O", 0.0173, 0.3288, 0.8204], ["O", 0.4801, 0.3587, 0.7053], ["O", 0.9492, 0.5937, 0.7433], ["O", 0.8326, 0.1314, 0.9633], ["B", 0.9923, 0.8331, 0.6546], ["O", 0.008, 0.5208, 0.6464], ["O", 0.5617, 0.2656, 0.7736], ["O", 0.3221, 0.6702, 0.6483], ["O", 0.1009, 0.2206, 0.8997], ["O", 0.4214, 0.793, 0.7983], ["La", 0.9426, 0.6731, 0.7937], ["O", 0.6924, 0.5778, 0.7804], ["O", 0.2, 0.1538, 0.7962], ["O", 0.1396, 0.0203, 0.8892], ["O", 0.9117, 0.4809, 0.8337], ["B", 0.0135, 0.4535, 0.8167], ["La", 0.327, 0.5721, 0.8549], ["B", 0.4381, 0.9048, 0.7832], ["O", 0.5234, 0.9944, 0.644], ["B", 0.6493, 0.9869, 0.6561], ["O", 0.2621, 0.3395, 0.7223], ["La", 0.5718, 0.6945, 0.9233], ["B", 0.3457, 0.2747, 0.7178], ["O", 0.811, 0.973, 0.9213], ["La", 0.0884, 0.4321, 0.9217], ["B", 0.4178, 0.8518, 0.8786]]}, "structure_after_r2scan": {"lattice_angstrom": [[9.228, 5.328, 0.0], [-9.228, 5.328, 0.0], [0.0, 0.0, 44.993]], "sites_fractional": [["Si", 0.0004, 0.5067, 0.61], ["Si", 0.1616, 0.8335, 0.6063], ["Si", 0.9967, 0.9946, 0.6064], ["Si", 0.1637, 0.3312, 0.6118], ["Si", 0.3304, 0.6656, 0.6119], ["Si", 0.3353, 0.166, 0.611], ["Si", 0.4991, 0.4989, 0.611], ["Si", 0.6623, 0.8319, 0.6085], ["Si", 0.5009, 0.9967, 0.6074], ["Si", 0.6687, 0.3303, 0.6109], ["Si", 0.834, 0.6693, 0.6088], ["Si", 0.8236, 0.1559, 0.6064], ["C", 0.1674, 0.668, 0.5953], ["C", 0.3335, 0.9992, 0.5957], ["C", 0.1662, 0.1658, 0.5965], ["C", 0.3301, 0.4981, 0.597], ["C", 0.4961, 0.8286, 0.5947], ["C", 0.501, 0.3327, 0.5967], ["C", 0.6651, 0.6662, 0.5962], ["C", 0.8311, 0.995, 0.5936], ["C", 0.6636, 0.1646, 0.5936], ["C", 0.8319, 0.5007, 0.596], ["C", 0.9972, 0.8315, 0.5923], ["C", 0.9954, 0.3314, 0.5975], ["Si", 0.1672, 0.6667, 0.5533], ["Si", 0.3338, 0.0003, 0.5532], ["Si", 0.1674, 0.1673, 0.5538], ["Si", 0.3326, 0.4996, 0.5543], ["Si", 0.4987, 0.8316, 0.5531], ["Si", 0.5002, 0.3332, 0.5542], ["Si", 0.6662, 0.6665, 0.5536], ["Si", 0.8327, 0.9986, 0.5523], ["Si", 0.6659, 0.1668, 0.5526], ["Si", 0.8327, 0.5, 0.5537], ["Si", 0.9991, 0.8326, 0.5518], ["Si", 0.9993, 0.3333, 0.554], ["C", 0.1667, 0.5, 0.5392], ["C", 0.3333, 0.8333, 0.5392], ["C", 0.1667, 1.0, 0.5392], ["C", 0.3333, 0.3333, 0.5392], ["C", 0.5, 0.6667, 0.5392], ["C", 0.5, 0.1667, 0.5392], ["C", 0.6667, 0.5, 0.5392], ["C", 0.8333, 0.8333, 0.5392], ["C", 0.6667, 1.0, 0.5392], ["C", 0.8333, 0.3333, 0.5392], ["C", 0.0, 0.6667, 0.5392], ["C", 0.0, 0.1667, 0.5392], ["Si", 0.1667, 0.5, 0.4972], ["Si", 0.3333, 0.8333, 0.4972], ["Si", 0.1667, 1.0, 0.4972], ["Si", 0.3333, 0.3333, 0.4972], ["Si", 0.5, 0.6667, 0.4972], ["Si", 0.5, 0.1667, 0.4972], ["Si", 0.6667, 0.5, 0.4972], ["Si", 0.8333, 0.8333, 0.4972], ["Si", 0.6667, 1.0, 0.4972], ["Si", 0.8333, 0.3333, 0.4972], ["Si", 0.0, 0.6667, 0.4972], ["Si", 0.0, 0.1667, 0.4972], ["C", 0.1667, 0.6667, 0.4831], ["C", 0.3333, 0.0, 0.4831], ["C", 0.1667, 0.1667, 0.4831], ["C", 0.3333, 0.5, 0.4831], ["C", 0.5, 0.8333, 0.4831], ["C", 0.5, 0.3333, 0.4831], ["C", 0.6667, 0.6667, 0.4831], ["C", 0.8333, 0.0, 0.4831], ["C", 0.6667, 0.1667, 0.4831], ["C", 0.8333, 0.5, 0.4831], ["C", 0.0, 0.8333, 0.4831], ["C", 0.0, 0.3333, 0.4831], ["Si", 0.1667, 0.6667, 0.4412], ["Si", 0.3333, 0.0, 0.4412], ["Si", 0.1667, 0.1667, 0.4412], ["Si", 0.3333, 0.5, 0.4412], ["Si", 0.5, 0.8333, 0.4412], ["Si", 0.5, 0.3333, 0.4412], ["Si", 0.6667, 0.6667, 0.4412], ["Si", 0.8333, 0.0, 0.4412], ["Si", 0.6667, 0.1667, 0.4412], ["Si", 0.8333, 0.5, 0.4412], ["Si", 0.0, 0.8333, 0.4412], ["Si", 0.0, 0.3333, 0.4412], ["C", 1.0, 0.5, 0.4273], ["C", 0.1667, 0.8333, 0.4273], ["C", 0.0, 0.0, 0.4273], ["C", 0.1667, 0.3333, 0.4273], ["C", 0.3333, 0.6667, 0.4273], ["C", 0.3333, 0.1667, 0.4273], ["C", 0.5, 0.5, 0.4273], ["C", 0.6667, 0.8333, 0.4273], ["C", 0.5, 1.0, 0.4273], ["C", 0.6667, 0.3333, 0.4273], ["C", 0.8333, 0.6667, 0.4273], ["C", 0.8333, 0.1667, 0.4273], ["Si", 1.0, 0.5, 0.3852], ["Si", 0.1667, 0.8333, 0.3852], ["Si", 0.0, 0.0, 0.3852], ["Si", 0.1667, 0.3333, 0.3852], ["Si", 0.3333, 0.6667, 0.3852], ["Si", 0.3333, 0.1667, 0.3852], ["Si", 0.5, 0.5, 0.3852], ["Si", 0.6667, 0.8333, 0.3852], ["Si", 0.5, 1.0, 0.3852], ["Si", 0.6667, 0.3333, 0.3852], ["Si", 0.8333, 0.6667, 0.3852], ["Si", 0.8333, 0.1667, 0.3852], ["C", 0.1667, 0.6667, 0.3712], ["C", 0.3333, 0.0, 0.3712], ["C", 0.1667, 0.1667, 0.3712], ["C", 0.3333, 0.5, 0.3712], ["C", 0.5, 0.8333, 0.3712], ["C", 0.5, 0.3333, 0.3712], ["C", 0.6667, 0.6667, 0.3712], ["C", 0.8333, 0.0, 0.3712], ["C", 0.6667, 0.1667, 0.3712], ["C", 0.8333, 0.5, 0.3712], ["C", 0.0, 0.8333, 0.3712], ["C", 0.0, 0.3333, 0.3712], ["H", 0.1667, 0.6667, 0.3474], ["H", 0.3333, 0.0, 0.3474], ["H", 0.1667, 0.1667, 0.3474], ["H", 0.3333, 0.5, 0.3474], ["H", 0.5, 0.8333, 0.3474], ["H", 0.5, 0.3333, 0.3474], ["H", 0.6667, 0.6667, 0.3474], ["H", 0.8333, 0.0, 0.3474], ["H", 0.6667, 0.1667, 0.3474], ["H", 0.8333, 0.5, 0.3474], ["H", 0.0, 0.8333, 0.3474], ["H", 0.0, 0.3333, 0.3474], ["Si", 0.9967, 0.4992, 0.0026], ["Si", 0.1716, 0.8354, 0.0028], ["Si", 0.9986, 0.0022, 0.0001], ["Si", 0.1694, 0.3352, 0.9981], ["Si", 0.3313, 0.6691, 0.0005], ["Si", 0.3329, 0.1636, 0.999], ["Si", 0.5024, 0.5023, 0.9978], ["Si", 0.6705, 0.8371, 0.0014], ["Si", 0.5028, 0.003, 0.9983], ["Si", 0.6732, 0.3365, 0.0008], ["Si", 0.8363, 0.6704, 0.9981], ["Si", 0.8344, 0.1619, 0.0002], ["C", 0.165, 0.6651, 0.0152], ["C", 0.3371, 0.0014, 0.0145], ["C", 0.1673, 0.168, 0.0131], ["C", 0.3353, 0.5028, 0.0126], ["C", 0.5006, 0.8343, 0.0131], ["C", 0.5024, 0.3342, 0.0122], ["C", 0.6687, 0.668, 0.0129], ["C", 0.8348, 0.0005, 0.0158], ["C", 0.6699, 0.1679, 0.0135], ["C", 0.8338, 0.5044, 0.0148], ["C", 0.0029, 0.8363, 0.0131], ["C", 0.0006, 0.3324, 0.0132], ["Si", 0.1663, 0.6659, 0.0567], ["Si", 0.3345, 0.0008, 0.056], ["Si", 0.1665, 0.1668, 0.0553], ["Si", 0.3339, 0.5005, 0.0552], ["Si", 0.4999, 0.8334, 0.0556], ["Si", 0.5004, 0.3335, 0.0551], ["Si", 0.6669, 0.6664, 0.0554], ["Si", 0.8338, 0.0003, 0.0567], ["Si", 0.667, 0.1665, 0.0557], ["Si", 0.8329, 0.5011, 0.0563], ["Si", 0.0001, 0.834, 0.0557], ["Si", 1.0, 0.3324, 0.0557], ["C", 0.1667, 0.5, 0.0698], ["C", 0.3333, 0.8333, 0.0698], ["C", 0.1667, 1.0, 0.0698], ["C", 0.3333, 0.3333, 0.0698], ["C", 0.5, 0.6667, 0.0698], ["C", 0.5, 0.1667, 0.0698], ["C", 0.6667, 0.5, 0.0698], ["C", 0.8333, 0.8333, 0.0698], ["C", 0.6667, 1.0, 0.0698], ["C", 0.8333, 0.3333, 0.0698], ["C", 0.0, 0.6667, 0.0698], ["C", 0.0, 0.1667, 0.0698], ["Si", 0.1667, 0.5, 0.1119], ["Si", 0.3333, 0.8333, 0.1119], ["Si", 0.1667, 1.0, 0.1119], ["Si", 0.3333, 0.3333, 0.1119], ["Si", 0.5, 0.6667, 0.1119], ["Si", 0.5, 0.1667, 0.1119], ["Si", 0.6667, 0.5, 0.1119], ["Si", 0.8333, 0.8333, 0.1119], ["Si", 0.6667, 1.0, 0.1119], ["Si", 0.8333, 0.3333, 0.1119], ["Si", 0.0, 0.6667, 0.1119], ["Si", 0.0, 0.1667, 0.1119], ["C", 0.1667, 0.6667, 0.1259], ["C", 0.3333, 0.0, 0.1259], ["C", 0.1667, 0.1667, 0.1259], ["C", 0.3333, 0.5, 0.1259], ["C", 0.5, 0.8333, 0.1259], ["C", 0.5, 0.3333, 0.1259], ["C", 0.6667, 0.6667, 0.1259], ["C", 0.8333, 0.0, 0.1259], ["C", 0.6667, 0.1667, 0.1259], ["C", 0.8333, 0.5, 0.1259], ["C", 0.0, 0.8333, 0.1259], ["C", 0.0, 0.3333, 0.1259], ["Si", 0.1667, 0.6667, 0.1679], ["Si", 0.3333, 0.0, 0.1679], ["Si", 0.1667, 0.1667, 0.1679], ["Si", 0.3333, 0.5, 0.1679], ["Si", 0.5, 0.8333, 0.1679], ["Si", 0.5, 0.3333, 0.1679], ["Si", 0.6667, 0.6667, 0.1679], ["Si", 0.8333, 0.0, 0.1679], ["Si", 0.6667, 0.1667, 0.1679], ["Si", 0.8333, 0.5, 0.1679], ["Si", 0.0, 0.8333, 0.1679], ["Si", 0.0, 0.3333, 0.1679], ["C", 1.0, 0.5, 0.1818], ["C", 0.1667, 0.8333, 0.1818], ["C", 0.0, 0.0, 0.1818], ["C", 0.1667, 0.3333, 0.1818], ["C", 0.3333, 0.6667, 0.1818], ["C", 0.3333, 0.1667, 0.1818], ["C", 0.5, 0.5, 0.1818], ["C", 0.6667, 0.8333, 0.1818], ["C", 0.5, 1.0, 0.1818], ["C", 0.6667, 0.3333, 0.1818], ["C", 0.8333, 0.6667, 0.1818], ["C", 0.8333, 0.1667, 0.1818], ["Si", 1.0, 0.5, 0.2238], ["Si", 0.1667, 0.8333, 0.2238], ["Si", 0.0, 0.0, 0.2238], ["Si", 0.1667, 0.3333, 0.2238], ["Si", 0.3333, 0.6667, 0.2238], ["Si", 0.3333, 0.1667, 0.2238], ["Si", 0.5, 0.5, 0.2238], ["Si", 0.6667, 0.8333, 0.2238], ["Si", 0.5, 1.0, 0.2238], ["Si", 0.6667, 0.3333, 0.2238], ["Si", 0.8333, 0.6667, 0.2238], ["Si", 0.8333, 0.1667, 0.2238], ["C", 0.1667, 0.6667, 0.2379], ["C", 0.3333, 0.0, 0.2379], ["C", 0.1667, 0.1667, 0.2379], ["C", 0.3333, 0.5, 0.2379], ["C", 0.5, 0.8333, 0.2379], ["C", 0.5, 0.3333, 0.2379], ["C", 0.6667, 0.6667, 0.2379], ["C", 0.8333, 0.0, 0.2379], ["C", 0.6667, 0.1667, 0.2379], ["C", 0.8333, 0.5, 0.2379], ["C", 0.0, 0.8333, 0.2379], ["C", 0.0, 0.3333, 0.2379], ["H", 0.1667, 0.6667, 0.2616], ["H", 0.3333, 0.0, 0.2616], ["H", 0.1667, 0.1667, 0.2616], ["H", 0.3333, 0.5, 0.2616], ["H", 0.5, 0.8333, 0.2616], ["H", 0.5, 0.3333, 0.2616], ["H", 0.6667, 0.6667, 0.2616], ["H", 0.8333, 0.0, 0.2616], ["H", 0.6667, 0.1667, 0.2616], ["H", 0.8333, 0.5, 0.2616], ["H", 0.0, 0.8333, 0.2616], ["H", 0.0, 0.3333, 0.2616], ["O", 0.7909, 0.1138, 0.6423], ["O", 0.9827, 0.377, 0.7499], ["O", 0.7958, 0.8743, 0.816], ["O", 0.4182, 0.717, 0.7265], ["O", 0.3504, 0.7968, 0.855], ["O", 0.7103, 0.3491, 0.964], ["La", 0.7896, 0.8612, 0.6912], ["B", 0.5091, 0.3096, 0.8704], ["O", 0.3735, 0.9038, 0.7089], ["O", 0.3627, 0.5271, 0.9066], ["O", 0.0119, 0.8477, 0.6859], ["O", 0.8467, 0.6773, 0.9617], ["B", 0.8489, 0.0437, 0.8939], ["O", 0.8554, 0.3919, 0.9214], ["O", 0.9778, 0.4934, 0.9655], ["O", 0.6406, 0.6545, 0.7157], ["O", 0.5938, 0.646, 0.828], ["B", 0.2346, 0.7452, 0.9503], ["O", 0.5357, 0.7969, 0.8842], ["La", 0.5399, 0.4013, 0.8088], ["La", 0.6328, 0.1467, 0.9223], ["O", 0.1394, 0.5651, 0.7945], ["O", 0.505, 0.5091, 0.6468], ["B", 0.8339, 0.9981, 0.9537], ["La", 0.859, 0.1119, 0.829], ["B", 0.1543, 0.0209, 0.7939], ["O", 0.3075, 0.6811, 0.9634], ["La", 0.1805, 0.35, 0.7708], ["O", 0.6554, 0.8541, 0.6454], ["O", 0.4482, 0.3911, 0.8619], ["B", 0.602, 0.1613, 0.7882], ["O", 0.9654, 0.9942, 0.9634], ["O", 0.9723, 0.6459, 0.8746], ["O", 0.6589, 0.0009, 0.6871], ["O", 0.5297, 0.287, 0.8996], ["O", 0.3377, 0.1579, 0.6473], ["O", 0.8323, 0.6918, 0.8395], ["O", 0.1066, 0.5008, 0.7063], ["O", 0.9578, 0.1179, 0.7773], ["La", 0.1443, 0.1343, 0.6806], ["La", 0.7249, 0.4884, 0.7306], ["B", 0.8592, 0.6755, 0.8687], ["O", 0.7449, 0.2951, 0.7095], ["O", 0.4177, 0.482, 0.7816], ["La", 0.7891, 0.1388, 0.7399], ["O", 0.7898, 0.1177, 0.8828], ["B", 0.4338, 0.8505, 0.7277], ["O", 0.6829, 0.3149, 0.6465], ["O", 0.7233, 0.1525, 0.7942], ["O", 0.0433, 0.9512, 0.7714], ["O", 0.5046, 0.5076, 0.9615], ["B", 0.0868, 0.1015, 0.8882], ["La", 0.0163, 0.8091, 0.9257], ["O", 0.8623, 0.7045, 0.6451], ["La", 0.3418, 0.2999, 0.9266], ["B", 0.9402, 0.9915, 0.7654], ["O", 0.5364, 0.2363, 0.8477], ["B", 0.0187, 0.5586, 0.8605], ["O", 0.4634, 0.9791, 0.8902], ["O", 0.8241, 0.9114, 0.7474], ["O", 0.522, 0.9443, 0.752], ["O", 0.5085, 0.008, 0.9627], ["O", 0.1744, 0.3412, 0.9621], ["La", 0.4085, 0.5469, 0.6866], ["O", 0.1312, 0.8387, 0.6425], ["B", 0.0309, 0.4946, 0.7318], ["O", 0.9877, 0.9645, 0.6431], ["La", 0.9167, 0.3162, 0.6726], ["O", 0.1838, 0.8246, 0.9661], ["La", 0.1718, 0.724, 0.6837], ["O", 0.3255, 0.1521, 0.9634], ["O", 0.6984, 0.8642, 0.9649], ["O", 0.1575, 0.9139, 0.8109], ["La", 0.3282, 0.0049, 0.8496], ["O", 0.1133, 0.5257, 0.8722], ["B", 0.7373, 0.7424, 0.8286], ["O", 0.9475, 0.1307, 0.7026], ["O", 0.4695, 0.0336, 0.7962], ["O", 0.945, 0.0201, 0.8759], ["O", 0.1846, 0.7143, 0.9225], ["O", 0.3086, 0.1299, 0.7158], ["La", 0.5127, 0.1509, 0.6832], ["O", 0.7991, 0.6991, 0.8928], ["B", 0.8458, 0.4182, 0.95], ["La", 0.5904, 0.7166, 0.7682], ["O", 0.1527, 0.3223, 0.6485], ["O", 0.0661, 0.3478, 0.8216], ["O", 0.5045, 0.3619, 0.7075], ["O", 0.9988, 0.6048, 0.7368], ["O", 0.8334, 0.1308, 0.9633], ["B", 0.9963, 0.8322, 0.6543], ["O", 0.0118, 0.5262, 0.6461], ["O", 0.6062, 0.2741, 0.7739], ["O", 0.3247, 0.6695, 0.6485], ["O", 0.1226, 0.2334, 0.899], ["O", 0.456, 0.799, 0.796], ["La", 0.9921, 0.6871, 0.7892], ["O", 0.7476, 0.5918, 0.7779], ["O", 0.2376, 0.1637, 0.7981], ["O", 0.1694, 0.0362, 0.8906], ["O", 0.9649, 0.5078, 0.8318], ["B", 0.0604, 0.4703, 0.8156], ["La", 0.3655, 0.5781, 0.8552], ["B", 0.4756, 0.9168, 0.783], ["O", 0.524, 0.9934, 0.644], ["B", 0.6515, 0.9875, 0.6559], ["O", 0.2787, 0.3356, 0.7214], ["La", 0.5999, 0.691, 0.9235], ["B", 0.3672, 0.2751, 0.718], ["O", 0.8176, 0.9754, 0.9214], ["La", 0.1162, 0.4512, 0.9221], ["B", 0.4522, 0.8577, 0.8775]]}, "definitions": "The barrier for holes is the channel's valence edge less the insulator's, and that for electrons is the insulator's conduction edge less the channel's. By our own rule, the glass's valence edge passes over one filled level for every 20 anions, which in oxides usually puts it 0.2 to 0.7 eV under the highest, and with nitrogen can put it further. Its conduction edge passes over up to as many empty levels that are spread over fewer than ten atoms.", "run_times": ["r²SCAN and HSE06 on the channel's crystal (8 atoms): 8 s on 16 vCPUs (Intel Xeon).", "melt, quench and vibrations of the glass with PET-MAD, 6 runs (105 atoms): 2,543 to 3,599 s each on 4 vCPUs (AMD EPYC).", "r²SCAN relaxation of the glass in the DFT code, 6 runs (105 atoms): 509 to 1,582 s each on 16 vCPUs (AMD EPYC, Intel Xeon).", "levels of the glass in the DFT code, once with HSE06 and twice with dielectric-dependent PBE0, 6 runs (105 atoms): 310 to 677 s each on 16 vCPUs (AMD EPYC, Intel Xeon).", "melt and quench of the insulator on the channel with PET-MAD, 10 runs (280 atoms): 1,068 to 3,169 s each on 16 vCPUs (AMD EPYC, Intel Xeon).", "r²SCAN relaxation of the stack in the DFT code, 10 runs (376 atoms): 265 to 676 s each on 16 vCPUs (Intel Xeon)."]}